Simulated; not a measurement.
{"material": "Fm-3m ScAs(100) on Pm-3m CoAl(110)", "family": "joints between two conductors", "design": {"substrate": "CoAl", "film": "ScAs", "fit": 1}, "method": "One abrupt interface between two stoichiometric slabs in vacuum, at 0 K, with the film strained to the substrate. Indices are on the axes of each space group's standard setting. Each crystal was relaxed beforehand in r²SCAN+rVV10 in VASP. The learned potential PET-MAD ranked its faces and endings, and with D3 chose the arrangement, and but for magnetic metals and some other magnets set the film's thinning and inner displacements and each slab's far face, which DFT holds as they are. r²SCAN+rVV10 in our DFT code (PAW, 480 eV, dipole correction) relaxed up to 6 Å on each side of the interface, and the same atoms of each slab alone, for up to three pairs of endings. The values are those of the pair with the highest work of separation less the cost of its two cuts, which is the potential's less what the bare slabs gain in DFT.", "check_against_measurements": {"summary": "The works were compared with published values for 30 pairs. The 6 pairs of solid elements, whose values rest on estimated surface energies, were 0.27 J/m² off (root mean square), but the 24 of a metal on a carbide, nitride or boride, mostly measured as liquid drops and then raised by 28% (the median by which the solid metals' calculated surface energies exceed their liquids' measured surface tensions), were 1.3 J/m² too high on average, and their differences hardly beat predicting none (1.15 against 1.26 J/m²). The work functions of 41 faces, nearly all of elements, were 0.31 eV off, and 0.11 eV too low on average. Works between other compounds, and the distance, are unchecked. About a fifth of the library was added after this comparison: most of its magnets, ordered alloys and semimetals, every crystal of over 24 atoms, and those with Pr, Nd or a noble gas.", "properties": {"work of separation": {"bar": "missed, with an error in a change of 1.18 J/m², against a bar of 0.45 and 1.44 for predicting no change", "least_change_taken_as_resolved": "1.45 J/m²"}, "contact potential": {"bar": "missed, with an error in a change of 0.41 eV, against a bar of 0.30 and 0.82 for predicting no change", "least_change_taken_as_resolved": "0.45 eV"}}}, "warnings": ["Nothing tests how far the two crystals would react in time, or whether this interface could be grown. Other faces, endings or oxygen contents can give very different values."], "caution": "Some of these results are doubtful; see the notes after them.", "substrate": {"formula": "CoAl", "space_group": "Pm-3m", "lattice_lengths_A": [2.817, 2.817, 2.817], "face": "(110)", "cells_in_the_ending": 1, "outer_planes_before_relaxing": "CoAl, CoAl at 2.0 Å", "on_the_relaxed_bare_face": "each element's outermost atom lies at a depth of 0.0 Å for Al and 0.2 Å for Co", "bare_work_function_eV": 5.0}, "film": {"formula": "ScAs", "space_group": "Fm-3m", "lattice_lengths_A": [5.47, 5.47, 5.47], "face": "(100)", "cells_in_the_ending": 1, "outer_planes_before_relaxing": "ScAs, ScAs at 2.7 Å", "on_the_relaxed_bare_face": "each element's outermost atom lies at a depth of 0.0 Å for As and 0.2 Å for Sc", "note": "The lattice lengths are the unstrained crystal's, and the bare levels the strained film's.", "bare_work_function_eV": 4.34}, "fit": "3 cells of ScAs(100) on 4 of CoAl(110), with [001] along [001], in 44.9 Å² and 78 atoms; the film is strained by +3.0% and −2.9% in the plane and +0.2% along its normal", "values": {"work_of_separation_J_per_m2": 2.18, "shortest_distance_across_A": 2.35, "contact_potential_eV": -0.66}, "standard_errors": {}, "definitions": {"work_of_separation_J_per_m2": "The energy to part the interface into two relaxed slabs, with the film still strained.", "shortest_distance_across_A": "The shortest distance between an atom of the substrate and one of the film.", "contact_potential_eV": "The film's work function less the substrate's, on the bare faces that join."}, "search": ["the learned potential PET-MAD, with D3's dispersion, relaxed 32 placings, and has a work of separation of 2.42 J/m² for this one", "CoAl ends, before relaxing and in one cell of its face, in CoAl, CoAl at 2.0 Å", "ScAs ends, before relaxing and in one cell of its face, in ScAs, ScAs at 2.7 Å"], "other_endings": [], "bonding": "shortest distance across 2.35 Å (As–Co, the film's atom first); contacts within 1.17 times their covalent radii and 0.7 Å of both atoms' shortest: As–Co 6.7 per nm² at 2.35–2.53 Å, Sc–Co 6.7 per nm² at 2.44–2.81 Å, As–Al 8.9 per nm² at 2.75 Å, Sc–Al 8.9 per nm² at 2.99 Å", "structure": {"cell_A": [[-5.633, 0.0, 0.0], [-2.817, -7.966, 0.0], [0.0, 0.0, 38.4]], "symbols": "Co Al Co Al Co Al Co Al Co Al Co Al Co Al Co Al Co Al Co Al Co Al Co Al Co Al Co Al Co Al Co Al Co Al Co Al Co Al Co Al Co Al Co Al Co Al Co Al Sc As Sc As Sc As Sc As Sc As Sc As Sc As Sc As Sc As Sc As Sc As Sc As Sc As Sc As Sc As", "substrate_atoms": 48, "positions_from_the_learned_potential_A": [[-5.63, -1.99, 7.69], [-4.22, -3.98, 7.53], [-5.63, -3.98, 9.63], [-4.22, -1.99, 9.58], [-5.63, -1.99, 11.58], [-4.23, -3.98, 11.57], [-5.63, -3.98, 13.55], [-4.23, -1.98, 13.56], [-5.63, -1.98, 15.52], [-4.19, -3.98, 15.51], [-5.63, -3.98, 17.32], [-4.26, -2.01, 17.53], [-2.82, -1.99, 7.69], [-1.41, -3.98, 7.53], [-2.82, -3.98, 9.63], [-1.41, -1.99, 9.58], [-2.82, -1.99, 11.58], [-1.41, -3.98, 11.57], [-2.82, -3.98, 13.55], [-1.41, -1.98, 13.56], [-2.82, -1.98, 15.54], [-1.44, -3.98, 15.51], [-2.82, -3.98, 17.6], [-1.37, -2.01, 17.53], [-5.63, -5.97, 7.69], [-4.22, -7.96, 7.53], [-2.82, -0.0, 9.63], [-4.22, -5.98, 9.58], [-5.63, -5.97, 11.58], [-1.41, -0.0, 11.57], [-2.82, -0.0, 13.57], [-4.22, -5.98, 13.56], [-5.63, -5.98, 15.51], [-1.41, -0.0, 15.59], [-2.81, -0.04, 17.59], [-4.26, -5.95, 17.53], [-2.82, -5.97, 7.69], [-7.04, -7.96, 7.53], [-5.63, -0.0, 9.63], [-7.04, -5.98, 9.58], [-2.82, -5.97, 11.58], [-4.23, -0.0, 11.57], [-2.82, -7.96, 13.57], [-7.04, -5.98, 13.56], [-2.82, -5.99, 15.54], [-4.22, -0.0, 15.59], [-2.82, -7.93, 17.59], [-7.01, -5.95, 17.53], [-5.62, -3.97, 30.69], [-2.81, -3.97, 30.87], [-2.8, -3.97, 28.07], [-5.62, -3.97, 28.05], [-5.62, -3.97, 25.33], [-2.81, -3.97, 25.33], [-2.81, -3.97, 22.6], [-5.62, -3.97, 22.56], [-5.63, -3.97, 19.76], [-2.81, -3.97, 19.93], [-2.81, -6.62, 30.69], [-5.62, -6.63, 30.87], [-5.62, -6.63, 28.07], [-2.81, -6.63, 28.05], [-2.81, -6.63, 25.33], [-5.62, -6.63, 25.33], [-5.63, -6.62, 22.6], [-2.81, -6.63, 22.66], [-2.81, -6.6, 20.04], [-5.63, -6.7, 19.75], [-2.81, -1.31, 30.69], [-5.62, -1.32, 30.87], [-5.62, -1.32, 28.07], [-2.81, -1.32, 28.05], [-2.81, -1.32, 25.33], [-5.62, -1.32, 25.33], [-5.63, -1.32, 22.61], [-2.81, -1.31, 22.66], [-2.81, -1.34, 20.05], [-5.63, -1.25, 19.75]], "relaxed_positions_A": [[-5.63, -1.99, 7.69], [-4.22, -3.98, 7.53], [-5.63, -3.98, 9.63], [-4.22, -1.99, 9.58], [-5.63, -1.99, 11.58], [-4.23, -3.98, 11.57], [-5.63, -3.98, 13.57], [-4.23, -1.98, 13.57], [-5.63, -1.98, 15.53], [-4.2, -3.98, 15.55], [-5.63, -3.98, 17.37], [-4.26, -2.02, 17.55], [-2.82, -1.99, 7.69], [-1.41, -3.98, 7.53], [-2.82, -3.98, 9.63], [-1.41, -1.99, 9.58], [-2.82, -1.99, 11.58], [-1.41, -3.98, 11.57], [-2.82, -3.98, 13.57], [-1.41, -1.98, 13.57], [-2.82, -1.99, 15.57], [-1.43, -3.98, 15.55], [-2.82, -3.98, 17.63], [-1.38, -2.02, 17.55], [-5.63, -5.97, 7.69], [-4.22, -7.96, 7.53], [-2.82, -0.0, 9.63], [-4.22, -5.98, 9.58], [-5.63, -5.97, 11.58], [-1.41, -0.0, 11.57], [-2.82, -0.01, 13.58], [-4.23, -5.98, 13.57], [-5.63, -5.99, 15.53], [-1.41, 0.0, 15.61], [-2.82, -0.04, 17.61], [-4.26, -5.95, 17.55], [-2.82, -5.97, 7.69], [-7.04, -7.96, 7.53], [-5.63, -0.0, 9.63], [-7.04, -5.98, 9.58], [-2.82, -5.97, 11.58], [-4.23, -0.0, 11.57], [-2.82, -7.96, 13.58], [-7.04, -5.98, 13.57], [-2.82, -5.98, 15.57], [-4.22, 0.0, 15.61], [-2.82, -7.93, 17.61], [-7.01, -5.95, 17.55], [-5.63, -3.97, 30.76], [-2.81, -3.98, 30.94], [-2.81, -3.98, 28.15], [-5.63, -3.98, 28.12], [-5.63, -3.98, 25.41], [-2.81, -3.98, 25.41], [-2.81, -3.98, 22.68], [-5.63, -3.98, 22.63], [-5.63, -3.98, 19.81], [-2.81, -3.98, 19.98], [-2.82, -6.63, 30.76], [-5.63, -6.63, 30.94], [-5.63, -6.63, 28.15], [-2.82, -6.63, 28.12], [-2.81, -6.63, 25.41], [-5.63, -6.63, 25.41], [-5.63, -6.63, 22.68], [-2.81, -6.64, 22.72], [-2.82, -6.59, 20.09], [-5.63, -6.72, 19.8], [-2.82, -1.32, 30.76], [-5.63, -1.32, 30.94], [-5.63, -1.32, 28.15], [-2.82, -1.32, 28.12], [-2.81, -1.32, 25.41], [-5.63, -1.32, 25.41], [-5.63, -1.33, 22.68], [-2.82, -1.32, 22.72], [-2.81, -1.36, 20.09], [-5.63, -1.24, 19.8]], "largest_force_eV_per_A": 0.009}, "notes_on_the_results": {"warnings": ["ScAs has few states at its Fermi level, which its faces, strain or doping can therefore move, and it's calculated without spin–orbit coupling."]}, "run_times": ["structure search with the learned potential PET-MAD and D3 (78 atoms): 121 s on 16 vCPUs (AMD EPYC).", "r²SCAN+rVV10 relaxation of a slab in our DFT code, 3 runs (30 to 78 atoms): 31 to 120 s each on 16 vCPUs (AMD EPYC).", "r²SCAN+rVV10 single point of a slab in our DFT code (78 atoms): 260 s on 60 vCPUs (Intel Xeon).", "r²SCAN+rVV10 single point of a slab in our DFT code, 2 runs (30 to 48 atoms): 58 to 82 s each on 16 vCPUs (AMD EPYC)."]}